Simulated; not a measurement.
{"material": "amorphous SiO₂/largely crystalline HfO₂ with an oxide layer of 75% In and 25% Lu", "family": "dipole layers between amorphous silica and largely crystalline hafnia", "design": {"dopant": "In", "codopant": "Lu", "share": 25}, "added_cations_1e14_per_cm2": {"In": 5.44, "Lu": 1.81}, "method": "Learned potentials made this structure. NEP89 quenched the two films, and PET-MAD relaxed them, and then, with every mass set to 25 u, melted the middle of the stack at 5000 K, held it at 3200 K for 4.5 ps, cooled it to 1400 K in 9 ps and then to 100 K, and relaxed it. r²SCAN at 500 eV (PAW, Γ point, dipole correction) then relaxed it for up to 12 steps, towards 0.12 eV/Å. Atoms tagged 0 stayed where the potentials put them, and those tagged 2 moved as one body. The undoped stacks' and crystalline oxides' values were calculated beforehand in the DFT code, with the same PAW files. A threshold shift is the vacuum step of a blank, which is the same stack with a layer of HfO₂, less this stack's.", "check_against_measurements": "This method missed its check: for six elements, differences between mean shifts were 0.32 V off, where 0.25 was allowed and predicting no change gives 0.44. That supports a large change's direction, and not its size. The other quantities are unchecked. No measured shift was compared for In. No measured shift was compared for Lu.", "limits": "There is no silicon channel, gate metal or fixed charge, and the layer was put at the interface by hand. The potentials have no explicit long-range electrostatics. PET-MAD's energies favour large dipoles more than r²SCAN's do, so it probably exaggerates differences between layers. The slab's free faces can set its gap. The melt's height is fixed by an assumed volume for each oxide, which the added thickness mostly repeats.", "note": "This is one small glass. Its step scatters from glass to glass by 0.6 to 1.2 V, depending on the layer, so only the mean of many is a prediction. A state's shares are as the DFT code divides it among the atoms, and another division would give other shares.", "zero_of_the_shifts": "The blank only adds HfO₂ to HfO₂, which should shift nothing, yet its vacuum step lies 0.26 ± 0.05 V from that of the stack with no layer, for an unknown cause. So the zero of these shifts is unsure by about that much, and those from the blank were mostly more negative than the measured ones. This layer's mean shift is negative from the blank and positive from the stack with no layer, so the calculation doesn't show which way it moves a threshold.", "threshold_shift_of_all_cells_V": {"mean": -0.205, "standard_error": 0.072, "cells": 127, "mean_from_the_stack_with_no_layer": 0.057}, "r2SCAN": {"vacuum_step_hafnia_less_silica_eV": -1.512, "slab_gap_eV": 2.505, "highest_filled_state_shares": {"O": 0.95, "Si": 0.0, "Hf": 0.05, "In": 0.0, "Lu": 0.0}, "lowest_empty_state_shares": {"O": 0.52, "Si": 0.04, "Hf": 0.01, "In": 0.42, "Lu": 0.01}, "threshold_shift_V": -0.08, "largest_force_left_eV_per_angstrom": 0.119, "dopants": {"In": {"effective_coordination_number": 4.54, "oxygen_bond_angstrom": 2.135, "share_of_its_oxygens_on_Si": 0.5, "share_of_its_oxygens_on_Hf": 0.54}, "Lu": {"effective_coordination_number": 5.14, "oxygen_bond_angstrom": 2.236, "share_of_its_oxygens_on_Si": 0.83, "share_of_its_oxygens_on_Hf": 0.33}}, "Si_O_Si_bridges": 39, "oxygens_on_one_Si": 18, "O_O_bonds": 0}, "structure_from_the_learned_potentials": {"cell_angstrom": [10.5, 10.5, 29.0], "elements": "O O O Si O Si O Si O O O Si Si O Si O Si O O Si O O O Si Si O O O Si Si O Si O Si O Si O Si O Si O O Si O Si O O O O Si O O O O O O O O O O Si O Si O Si O O O O O Si O O O O O Hf O Hf Hf Hf Hf O O O O Hf O O Hf O O Hf O O Hf O O Hf O O O Hf O O O O Hf O Hf Hf O O O Hf O Hf O Hf O Hf O O Hf O O O O O O O O O O Hf Hf O Hf O Hf O O Hf O In O In O O O O In O In O Lu O O O In O O In Lu", "tags": "00010110010111000001011011011100011010101001101101001010110000110101000111112111221121212222221222112111212122122211121211122221211211212212211211111111111111111111", "positions_angstrom": [[5.747, 2.725, 7.648], [1.735, 3.892, 5.68], [0.318, 4.396, 7.826], [6.123, 3.224, 9.215], [6.294, 5.914, 7.508], [4.309, 3.319, 13.354], [1.511, 4.069, 10.258], [0.259, 4.372, 6.199], [9.318, 0.576, 5.418], [10.336, 2.722, 14.605], [5.131, 6.697, 5.413], [9.727, 8.637, 11.427], [0.591, 5.03, 9.288], [0.821, 4.664, 12.833], [8.843, 1.992, 6.078], [10.344, 5.91, 5.796], [7.461, 5.685, 8.611], [9.013, 8.357, 6.058], [1.593, 8.544, 7.782], [6.788, 8.015, 10.558], [6.5, 4.325, 5.458], [5.769, 8.846, 9.614], [3.818, 2.804, 14.754], [5.953, 2.95, 6.059], [1.563, 8.006, 9.311], [5.946, 7.467, 11.851], [3.918, 0.04, 8.645], [9.69, 5.27, 9.992], [10.004, 3.965, 13.702], [4.27, 8.967, 8.97], [9.634, 3.344, 5.588], [9.035, 6.769, 6.26], [1.346, 0.962, 8.451], [1.634, 3.579, 11.788], [5.285, 2.421, 12.499], [6.416, 5.857, 5.879], [0.352, 8.573, 10.236], [2.049, 9.017, 6.3], [6.33, 1.897, 10.22], [10.226, 0.905, 8.481], [7.196, 6.518, 9.986], [4.352, 7.884, 7.751], [3.193, 3.701, 6.408], [1.478, 6.398, 9.216], [7.345, 0.447, 14.226], [0.735, 9.336, 5.442], [3.049, 8.415, 9.931], [6.426, 1.447, 15.055], [9.304, 1.963, 7.647], [6.009, 1.219, 11.708], [8.743, 6.346, 7.833], [9.842, 10.011, 7.754], [5.082, 4.801, 13.523], [4.4, 3.028, 5.495], [8.18, 8.804, 10.827], [3.531, 5.275, 6.889], [5.124, 4.293, 9.99], [1.13, 2.129, 12.094], [7.236, 1.981, 5.743], [2.794, 10.474, 6.407], [9.833, 9.723, 6.154], [7.792, 6.409, 5.305], [4.951, 5.542, 15.046], [3.408, 5.612, 15.542], [3.943, 6.858, 6.515], [9.714, 0.987, 9.986], [7.516, 4.09, 8.928], [10.056, 9.82, 12.511], [2.828, 7.73, 5.702], [3.059, 2.506, 7.53], [2.815, 0.906, 7.76], [5.179, 10.358, 11.922], [2.136, 7.928, 20.053], [5.626, 5.966, 18.676], [2.752, 5.642, 18.59], [7.73, 6.442, 16.992], [0.394, 5.613, 23.265], [9.732, 7.314, 12.345], [7.29, 7.97, 15.668], [0.441, 1.962, 19.375], [2.145, 8.277, 22.16], [7.393, 5.613, 23.265], [9.309, 1.259, 18.197], [7.951, 4.943, 19.288], [7.394, 6.866, 21.681], [6.741, 9.4, 14.192], [9.143, 8.276, 22.163], [5.709, 8.149, 20.005], [7.391, 4.142, 21.877], [5.64, 3.026, 22.167], [0.392, 9.392, 21.877], [9.142, 4.465, 23.692], [7.394, 0.361, 23.271], [7.391, 1.615, 21.689], [3.586, 3.109, 17.576], [0.393, 0.36, 23.271], [5.648, 9.714, 23.692], [2.143, 4.463, 23.695], [4.902, 1.912, 16.281], [2.046, 3.081, 20.045], [7.396, 9.394, 21.874], [0.28, 5.802, 17.84], [7.477, 1.908, 19.466], [9.27, 7.796, 15.407], [5.638, 1.658, 23.643], [0.936, 5.204, 15.487], [2.141, 6.906, 23.633], [2.089, 4.555, 17.118], [5.643, 6.908, 23.635], [3.892, 5.613, 23.263], [5.652, 9.609, 18.522], [3.89, 4.14, 21.875], [9.141, 9.712, 23.695], [9.145, 1.656, 23.643], [9.573, 5.734, 16.212], [9.096, 7.769, 19.883], [6.957, 4.5, 17.581], [2.14, 1.653, 23.646], [9.92, 1.79, 16.373], [5.64, 4.468, 23.689], [3.753, 2.174, 19.412], [4.63, 0.795, 18.229], [9.142, 5.255, 14.177], [2.141, 3.023, 22.17], [0.393, 6.865, 21.68], [3.893, 6.866, 21.68], [2.146, 9.711, 23.69], [3.182, 3.868, 12.263], [9.145, 6.906, 23.637], [0.699, 0.19, 16.196], [6.852, 9.145, 17.087], [0.393, 1.613, 21.688], [3.851, 8.582, 18.065], [1.801, 8.368, 14.53], [9.141, 3.025, 22.169], [3.895, 7.024, 19.373], [3.89, 1.614, 21.688], [5.646, 8.277, 22.161], [8.745, 3.959, 16.643], [3.895, 0.36, 23.27], [3.898, 9.393, 21.877], [9.215, 2.777, 20.135], [7.375, 6.733, 19.61], [0.393, 4.14, 21.878], [4.596, 5.636, 11.457], [5.602, 2.786, 20.061], [0.006, 9.353, 14.626], [8.846, 0.412, 14.892], [7.442, 0.971, 12.606], [5.74, 4.525, 15.982], [3.977, 0.228, 15.821], [9.022, 5.53, 11.831], [3.461, 6.906, 12.629], [2.568, 10.187, 17.194], [7.026, 0.065, 19.508], [4.802, 8.693, 13.203], [9.081, 3.502, 12.398], [2.044, 0.727, 18.956], [6.611, 2.521, 17.675], [0.458, 6.849, 19.556], [5.607, 7.036, 14.845], [0.785, 2.918, 17.502], [1.977, 6.397, 14.07], [9.674, 1.384, 11.928]]}, "structure_after_r2SCAN": {"cell_angstrom": [10.5, 10.5, 29.0], "elements": "O O O Si O Si O Si O O O Si Si O Si O Si O O Si O O O Si Si O O O Si Si O Si O Si O Si O Si O Si O O Si O Si O O O O Si O O O O O O O O O O Si O Si O Si O O O O O Si O O O O O Hf O Hf Hf Hf Hf O O O O Hf O O Hf O O Hf O O Hf O O Hf O O O Hf O O O O Hf O Hf Hf O O O Hf O Hf O Hf O Hf O O Hf O O O O O O O O O O Hf Hf O Hf O Hf O O Hf O In O In O O O O In O In O Lu O O O In O O In Lu", "tags": "00010110010111000001011011011100011010101001101101001010110000110101000111112111221121212222221222112111212122122211121211122221211211212212211211111111111111111111", "positions_angstrom": [[5.747, 2.725, 7.648], [1.735, 3.892, 5.68], [0.318, 4.396, 7.826], [6.101, 3.248, 9.183], [6.294, 5.914, 7.508], [4.345, 3.275, 13.064], [1.523, 3.968, 10.072], [0.259, 4.372, 6.199], [9.318, 0.576, 5.418], [10.189, 2.503, 14.144], [5.131, 6.697, 5.413], [9.743, 8.525, 11.356], [0.65, 5.055, 9.245], [0.9, 4.538, 12.615], [8.843, 1.992, 6.078], [10.344, 5.91, 5.796], [7.461, 5.685, 8.611], [9.013, 8.357, 6.058], [1.593, 8.544, 7.782], [6.754, 8.008, 10.572], [6.5, 4.325, 5.458], [5.808, 8.844, 9.563], [3.757, 2.618, 14.375], [5.953, 2.95, 6.059], [1.618, 7.966, 9.289], [5.82, 7.487, 11.799], [3.918, 0.04, 8.645], [9.798, 5.452, 9.945], [10.034, 3.898, 13.386], [4.292, 8.978, 8.959], [9.634, 3.344, 5.588], [9.035, 6.769, 6.26], [1.346, 0.962, 8.451], [1.689, 3.457, 11.575], [5.528, 2.511, 12.358], [6.416, 5.857, 5.879], [0.362, 8.474, 10.174], [2.049, 9.017, 6.3], [6.294, 1.856, 10.07], [10.226, 0.905, 8.481], [7.22, 6.477, 10.033], [4.352, 7.884, 7.751], [3.193, 3.701, 6.408], [1.645, 6.356, 9.179], [7.323, 0.245, 13.922], [0.735, 9.336, 5.442], [3.084, 8.414, 9.929], [6.369, 1.242, 14.705], [9.304, 1.963, 7.647], [6.024, 1.202, 11.554], [8.743, 6.346, 7.833], [9.842, 10.011, 7.754], [4.973, 4.814, 13.29], [4.4, 3.028, 5.495], [8.177, 8.74, 10.83], [3.531, 5.275, 6.889], [5.145, 4.35, 9.94], [1.26, 1.986, 11.875], [7.236, 1.981, 5.743], [2.794, 10.474, 6.407], [9.833, 9.723, 6.154], [7.792, 6.409, 5.305], [4.834, 5.45, 14.833], [3.294, 5.42, 15.338], [3.943, 6.858, 6.515], [9.705, 0.914, 9.975], [7.516, 4.09, 8.928], [10.149, 9.704, 12.414], [2.828, 7.73, 5.702], [3.059, 2.506, 7.53], [2.815, 0.906, 7.76], [5.082, 10.435, 11.858], [2.044, 7.69, 19.555], [5.516, 5.637, 18.258], [2.662, 5.257, 18.282], [7.629, 6.172, 16.644], [0.273, 5.327, 22.772], [9.727, 7.2, 12.272], [7.257, 7.74, 15.33], [0.34, 1.571, 18.932], [2.024, 7.991, 21.668], [7.272, 5.328, 22.772], [9.176, 0.93, 17.743], [7.873, 4.697, 18.874], [7.274, 6.58, 21.189], [6.736, 9.209, 13.909], [9.022, 7.991, 21.671], [5.571, 7.853, 19.521], [7.271, 3.856, 21.385], [5.52, 2.74, 21.675], [0.272, 9.106, 21.385], [9.021, 4.18, 23.2], [7.274, 0.075, 22.778], [7.27, 1.329, 21.197], [3.488, 2.797, 17.127], [0.272, 0.074, 22.779], [5.527, 9.428, 23.2], [2.022, 4.178, 23.202], [4.783, 1.578, 15.821], [1.94, 2.715, 19.56], [7.275, 9.109, 21.381], [0.24, 5.534, 17.451], [7.356, 1.586, 19.009], [9.253, 7.572, 15.193], [5.517, 1.372, 23.151], [0.802, 4.879, 15.111], [2.021, 6.62, 23.14], [2.005, 4.242, 16.77], [5.522, 6.623, 23.142], [3.771, 5.327, 22.771], [5.492, 9.29, 18.051], [3.769, 3.854, 21.382], [9.02, 9.426, 23.203], [9.024, 1.37, 23.151], [9.472, 5.496, 15.908], [8.981, 7.56, 19.405], [6.825, 4.191, 17.215], [2.02, 1.368, 23.153], [9.772, 1.671, 15.99], [5.52, 4.182, 23.197], [3.607, 1.781, 18.92], [4.431, 0.432, 17.596], [9.049, 5.109, 13.876], [2.02, 2.737, 21.677], [0.272, 6.579, 21.187], [3.773, 6.58, 21.187], [2.025, 9.425, 23.198], [3.253, 3.768, 11.946], [9.025, 6.621, 23.144], [0.681, 0.131, 15.777], [6.849, 8.869, 16.77], [0.272, 1.327, 21.195], [3.759, 8.204, 17.529], [1.764, 8.21, 14.791], [9.02, 2.74, 21.676], [3.784, 6.701, 18.93], [3.769, 1.328, 21.195], [5.525, 7.991, 21.668], [8.662, 3.67, 16.27], [3.774, 0.075, 22.778], [3.777, 9.107, 21.384], [9.103, 2.455, 19.65], [7.276, 6.486, 19.108], [0.272, 3.854, 21.385], [4.488, 5.752, 11.338], [5.467, 2.458, 19.561], [-0.063, 9.171, 14.455], [8.781, 0.214, 14.63], [7.475, 0.811, 12.35], [5.663, 4.354, 15.627], [4.009, -0.228, 15.107], [8.794, 5.505, 11.627], [3.293, 6.967, 12.546], [2.476, 9.708, 16.534], [6.764, -0.21, 19.087], [4.579, 8.862, 13.261], [9.141, 3.474, 12.033], [1.947, 0.37, 18.411], [6.476, 2.212, 17.218], [0.339, 6.668, 19.097], [5.453, 6.951, 14.716], [0.664, 2.672, 17.136], [1.886, 6.304, 13.933], [9.762, 1.32, 11.924]]}, "run_times": ["melt and quench of 2 cells with the learned potential PET-MAD, 64 runs (164 atoms): 2,206 to 5,253 s each on 4 vCPUs (AMD EPYC, Intel Xeon).", "r²SCAN relaxation, 128 runs (164 atoms): 121 to 874 s each on 16 vCPUs (AMD EPYC, Intel Xeon).", "HSE06 single point, 4 runs (164 atoms): 380 to 559 s each on 16 vCPUs (AMD EPYC)."]}